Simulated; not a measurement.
{"formula": "Ti2Pt3Zn", "space_group": "C2/m", "property": "orbital make-up of the electronic states", "method": {"name": "r²SCAN, with Löwdin's projections of the states", "program": "our DFT code", "known_error": "In our tests on 61 crystals, our DFT code and VASP agreed within 0.05 eV on a centre and 1 point on a share nine times in ten, but another choice of orbitals often changes a share by 10 to 60% of itself, and typically moves a centre by 0.1 eV, or by 0.3 for an early metal's d and 0.7 for a metal's p."}, "notes": ["Our DFT code projects the states on free atoms' orbitals, made orthogonal by Löwdin's method, and our own script averages over energy, so counts and shares are approximate.", "A shell's centre is the mean energy of the middle 80% of its filled states, over all its element's atoms, and its marks are the means around their 10% and 90% points. Its count includes its share of the bonds, so a formally empty shell has one too.", "In our tests against measurement (in arXiv:1505.05245 and arXiv:2007.11150), r²SCAN put the d states of Zn and Cd 1.6 to 3.2 eV too high.", "Energies are from the Fermi level, and states are counted down to −12 eV, or −17 for Ti 3d and Zn 3d. A shell may have gaps between its marks, so its centre is a mean and needn't be a level. Weight in a distant band can pull a mark far out, and the centre too.", "Densities of states are of both spins, and are converged to about 5%, except beside narrow peaks and in dips. Those at the Fermi level are averaged over about 0.1 eV, so beside a steep edge they take in its tail.", "The rest of the states lies in shells that aren't named, such as most elements' outer s, or in no orbital, as between the atoms. Most metals' empty p shells aren't projected on, so their neighbours' counts and shares take in part of that weight.", "These states are calculated without spin–orbit coupling, which would split Pt 5d.", "The remaining notes are on the crystal's structure and ground state.", "r²SCAN can give a metal moments that are too large, or that the real one lacks, and can choose the wrong order."], "values": {"filled_shells": {"Ti 3d": {"electrons_per_atom": 2.9, "centre_eV": -2.46, "lower_mark_eV": -5.8, "upper_mark_eV": -0.3}, "Pt 5d": {"electrons_per_atom": 9.0, "centre_eV": -4.21, "lower_mark_eV": -6.1, "upper_mark_eV": -2.3}, "Zn 3d": {"electrons_per_atom": 10.0, "centre_eV": -7.72, "lower_mark_eV": -7.9, "upper_mark_eV": -6.7}}, "states_at_the_fermi_level_per_eV_per_atom": 0.39, "mean_states_per_eV_per_atom_in_ranges_from_the_fermi_level": {"−1.5 to 0 eV": 0.51, "−0.3 to 0 eV": 0.47, "0 to 0.3 eV": 0.41, "0 to 1.5 eV": 0.95}, "shares_at_the_fermi_level_percent": {"Ti 3d": 63, "Pt 5d": 21, "the rest": 15}, "states_at_the_fermi_level_per_eV_per_atom_of_its_element": {"Ti 3d": 0.75, "Pt 5d": 0.16, "Zn 3d": 0.008}}, "structure": {"cell": {"a": 8.557, "b": 3.954, "c": 10.999, "beta": 105.76}, "sites": [["Ti", "2a", 0, 0, 0], ["Ti", "2c", 0, 0, 0.5], ["Ti", "4i", 0.3349, 0, 0.331], ["Pt", "4i", 0.0039, 0, 0.2478], ["Pt", "4i", 0.3333, 0, 0.5831], ["Pt", "4i", 0.335, 0, 0.0813], ["Zn", "4i", 0.3311, 0, 0.8322]], "relaxed_in": "r²SCAN", "starting_structure": "a calculated one from the Alexandria database"}, "ground_state": {"method": "r²SCAN", "program": "our DFT code", "energy_above_hull_meV_per_atom": 26, "magnetic_order": "antiferromagnetic"}, "notes_on_the_results": {"notes": ["Within 1.5 eV of the Fermi level the density of states, per eV and atom and averaged over about 0.1 eV, is highest (1.28) at +1.15 eV. Within 1.5 eV of the Fermi level it is lowest (0.39) at the Fermi level."]}, "run_times": {"this_property": ["Our DFT code, r²SCAN single point with density of states (24 atoms, 180 k-points, 952-point k-mesh for the density of states, spin-polarised): 3.0 min on 16 vCPUs (AMD EPYC)."]}}